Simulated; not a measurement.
{"formula": "MgNiPdSn", "space_group": "F-43m", "property": "plasma frequency and Fermi velocity", "method": {"name": "r²SCAN", "program": "The DFT code and BoltzTraP2 26.3.1", "known_error": "In our tests on 28 metals, its plasma frequencies missed the measured ones by 13% in the median and were mostly too high, most of all in the magnets Fe and FeSn, at 1.7 and 2.6 times the measured."}, "notes": ["BoltzTraP2 interpolated the bands from 120 irreducible k-points. The sums over the Fermi surface are at 300 K, without spin–orbit coupling. The plasma frequency is Drude's, unscreened. All electrons are taken to have one mean free path λ, which isn't calculated. Correlations that make electrons heavier are left out."], "values": {"plasma_frequency_eV": 6.89, "rms_fermi_velocity_1e5_m_per_s": 8.31, "resistivity_times_mean_free_path_1e-16_ohm_m2": 8.7}, "structure": {"cell": {"a": 6.294}, "sites": [["Mg", "4a", 0, 0, 0], ["Ni", "4c", 0.25, 0.25, 0.25], ["Pd", "4d", 0.75, 0.75, 0.75], ["Sn", "4b", 0.5, 0.5, 0.5]], "relaxed_in": "r²SCAN", "starting_structure": "a calculated one from the Open Quantum Materials Database"}, "ground_state": {"method": "r²SCAN", "program": "dft", "energy_above_hull_meV_per_atom": 57, "magnetic_order": "none"}, "notes_on_the_results": {"notes": ["On their own k-mesh, these sums have 0.41 states per eV and atom at the Fermi level."]}, "run_times": {"this_property": ["r²SCAN single point with band energies, 3 runs (4 atoms, 9×9×9 k-mesh): from 8 s (bands at 56 k-points) to 19 s (bands at 320 k-points) on 4 vCPUs (AMD EPYC), summing to 37 s.", "BoltzTraP2, band interpolation and Boltzmann transport, 2 runs (4 atoms, 3 bands): 8 s (120 irreducible k-points) and 10 s (56 irreducible k-points) on 4 vCPUs (AMD EPYC).", "Together these used 3.7 vCPU-minutes."]}}